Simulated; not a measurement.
{"formula": "C9H5N3", "space_group": "P2_1/c", "property": "point defect", "of": {"defect": "N vacancy", "site": ["N", "4e", 0.3819, 0.0381, 0.6582]}, "method": {"name": "HSE06 supercell at one k-point, with the atoms held where r²SCAN+rVV10 left them after a search in PBEsol, and corrected for its size", "program": "VASP 6.6.1, with our DFT code for the band gap and the permittivities, and pydefect 0.10.1 for the correction", "known_error": "Seven anion vacancies' levels were 0.5 eV from measured ones on average."}, "notes": ["Charges from +3 to −1 were calculated, in a supercell of 204 atoms whose images lie 10.8 Å apart. There, at one mean-value k-point, away from Γ, VASP relaxed 16 defect structures with PBEsol, and then, with r²SCAN+rVV10, the best at each charge that the defect held. A relaxation stops, often at its first step in the second functional, once it is predicted to gain under 4 meV more in the first or 8 meV in the second, and that gain is counted. One that runs out of steps may have up to 50 meV left. The size correction (after Kumagai and Oba) uses a static permittivity of 2.7 to 4.3 by axis. Of three sites it is on the one that is lowest at a charge of +1, by 0.06 and 2.83 eV in PBEsol. Its other charges were started only there, and on another site its levels may differ.", "Only the nearest neighbours are listed, so longer bonds may be left out.", "The remaining notes are on the crystal's structure and ground state.", "In a crystal of molecules, the gap in r²SCAN+rVV10 was typically 35 to 45% narrower than by G₀W₀ in our tests."], "caution": "Some of these results are doubtful; see the notes after them.", "structure": {"cell": {"a": 3.74, "b": 18.731, "c": 10.029, "beta": 92.03}, "sites": [["C", "4e", 0.0531, 0.1709, 0.4206], ["C", "4e", 0.1231, 0.1057, 0.4776], ["C", "4e", 0.1654, 0.2346, 0.4849], ["C", "4e", 0.3147, 0.1023, 0.6015], ["C", "4e", 0.3136, 0.6026, 0.6631], ["C", "4e", 0.3532, 0.233, 0.6048], ["C", "4e", 0.3509, 0.028, 0.1642], ["C", "4e", 0.4341, 0.167, 0.6653], ["C", "4e", 0.4354, 0.5389, 0.7265], ["H", "4e", 0.0303, 0.0564, 0.4315], ["H", "4e", 0.0947, 0.6743, 0.1741], ["H", "4e", 0.0989, 0.215, 0.9379], ["H", "4e", 0.1634, 0.6002, 0.5685], ["H", "4e", 0.4412, 0.2183, 0.1543], ["N", "4e", 0.2703, 0.0805, 0.1102], ["N", "4e", 0.3769, 0.6653, 0.7168], ["N", "4e", 0.3819, 0.0381, 0.6582]], "relaxed_in": "r²SCAN+rVV10", "starting_structure": "a measured one from the Crystallography Open Database"}, "values": {"host_band_gap_eV": 3.13, "stable_charges": [0, -1], "transition_levels": [{"charges": "0/-1", "above_valence_band_eV": 2.2, "below_conduction_band_eV": 0.93}]}, "ground_state": {"method": "r²SCAN+rVV10", "program": "our DFT code", "energy_above_hull_meV_per_atom": 285, "magnetic_order": "none"}, "notes_on_the_results": {"notes": ["VASP then ran HSE06 on three of the defect's structures and on the perfect cell, with the atoms held. Those are the states that were stable in r²SCAN or might become so, and the hybrid hasn't tested any other charge. The valence-band top is the perfect cell's highest level, moved by r²SCAN's step from its k-point to the true top, and the gap of 3.1 eV is HSE06's by our DFT code.", "As the Fermi level rises through the gap, the defect's charge goes from 0 to −1. (0/−1) lies 2.20 eV above the valence-band top and 0.93 eV below the conduction-band bottom. No positive state was found to be stable in the gap (though the crossing (+1/0) lies only 0.15 eV inside the valence band).", "Counting from the valence-band top, the study from r²SCAN+rVV10's energies, in the same gap, has (+1/0) at 0.03 eV; (0/−1) at 2.14 eV.", "At a charge of 0, with one unpaired electron and 64% of the atoms' spin on two C and two N, one N atom nearby moves 1.3 Å, to lie between two empty sites, and then has 1 C at 1.17 Å, and two C have formed a bond of 1.43 Å. At a charge of −1, one N atom nearby moves 1.2 Å, to lie between two empty sites, and then has 1 C at 1.17 Å, and two C have formed a bond of 1.44 Å.", "At a charge of +1, HSE06 leaves a force of 0.7 eV/Å, net of any in the perfect cell, on an atom of a localised state that misses being stable by 0.15 eV, so that state might gain up to some tenths of an eV by relaxing.", "HSE06 often makes so wide a gap too narrow, by a few tenths of an eV or, in the widest, by over 2 eV, so levels may lie further from one edge or both than is given, and one just inside the true gap may be missed."]}, "run_times": {"this_property": ["Our DFT code, r²SCAN single point, 2 runs (68 atoms): 14 s (16 k-points) and 38 s (54 k-points) on 16 vCPUs (Intel Xeon).", "Our DFT code, r²SCAN single point with band energies, 3 runs (68 atoms): from 13 s (28 k-points, bands at 4 k-points) to 19 s (16 k-points, bands at 12 k-points) on 16 vCPUs, summing to 49 s.", "Our DFT code, HSE06 single point with band energies (68 atoms, 12 k-points, bands at 2 k-points): 5.1 min on 32 vCPUs (Intel Xeon).", "Our DFT code, r²SCAN DFPT Γ-point phonons, permittivity and Born charges with their ground state (68 atoms, 20 k-points, further k-points of its own for the field's response): 2.5 min on 16 vCPUs (AMD EPYC).", "pydefect, finite-size charge corrections, 17 runs: 2 to 5 s each on 4 vCPUs, summing to 58 s.", "Its runs, timed or not, include those on the perfect crystal, and the semilocal search for the defect's structures."]}}